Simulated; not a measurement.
{"formula": "Rb2MgHg3F12", "space_group": "R-3m", "property": "magnetocrystalline anisotropy and orbital moments", "method": {"name": "r²SCAN with spin–orbit coupling, by second variation with a local stand-in for r²SCAN's exchange–correlation kernel in the spins' response", "program": "dft", "known_error": "On 20 ferromagnetic metals in our tests, given their measured structures and orders, it had the measured easy direction for 15 and the anisotropy constant within a factor of two for 10, but another order can reverse its sign."}, "notes": ["These values belong to the calculated collinear order, which may well not be the real one, and another order would have others.", "The finest k-mesh has 1,000 points, with 186 empty bands and a smearing of 0.1 eV.", "An element's sites are numbered as they come in the structure.", "The remaining notes are on the crystal's structure and ground state.", "Without a U, r²SCAN can turn an insulating oxide or halide with moments into a metal.", "r²SCAN can give a metal moments that are too large, or that the real one lacks, and can choose the wrong order."], "values": {"anisotropy_constant_MJ_per_m3": null}, "structure": {"cell": {"a": 7.988, "c": 18.421}, "sites": [["Rb", "6c", 0, 0, 0.3406], ["Mg", "3a", 0, 0, 0], ["Hg", "9d", 0.5, 0, 0.5], ["F", "18h", 0.1208, 0.8792, 0.9434], ["F", "18h", 0.1294, 0.8706, 0.2095]], "relaxed_in": "r²SCAN", "starting_structure": "a calculated one from the Alexandria database"}, "ground_state": {"method": "r²SCAN", "program": "dft", "energy_above_hull_meV_per_atom": 80, "magnetic_order": "ferromagnetic"}, "notes_on_the_results": {"notes": ["None of the figures below is given as a value, since it is an oxide or a halide that comes out as a metal, which is often false and then spoils the anisotropy.", "Spin–orbit coupling is added to the collinear state by second variation. In r²SCAN the spin moments within atomic spheres are Hg 0.22, F1 0.10, F2 0.13 μB. The net spin moment gives μ₀M = 0.07 T.", "The easy axis comes out as c. Spins at right angles to it, along a, cost 0.71 meV per magnetic atom more, so K = 1.01 MJ/m³, to within about 0.01 from the k-points and their smearing.", "Orbital moments within atomic spheres, in second variation, with the spins along c and then along a, and positive where parallel to the atom's spin: Hg 0.067 and 0.115; F1 0.000 and −0.008; F2 −0.011 and −0.009 μB.", "The remaining notes are on the crystal's structure and ground state.", "The ground state's Fermi level lies about 0.3 eV below a gap of about 2.9 eV, with 2 holes between them for every 18 atoms."]}, "run_times": {"this_property": ["r²SCAN single point with force-theorem magnetic anisotropy, 2 runs (18 atoms, 5×5×5 k-mesh, spin-polarised): 42 s and 2.9 min (10×10×10 k-mesh for the non-self-consistent bands) on 16 vCPUs (Intel Xeon).", "pymatgen, Ewald sums of magnetic dipoles: 1 s on 4 vCPUs (AMD EPYC).", "Together these used 57 vCPU-minutes."]}}